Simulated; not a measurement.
{"formula": "NbW2", "space_group": "Fmmm", "property": "relaxed structure and formation energy", "method": {"name": "r²SCAN", "program": "dft", "known_error": "On alloys and other crystals with few anions or none in our tests, it missed measured formation enthalpies by 0.05 eV per atom and volumes by 1.5% on average. Its competing phases and elements may have used one too. Put on one zero, their energies agreed within 0.13 meV per atom in nine of ten, but about one magnetic run in fifty ended in another state."}, "notes": ["A learned potential took the relaxation's first steps, and DFT finished it. No distortion of lower symmetry was looked for, except any that an order of spins or orbitals brings, so the crystal may be unstable against one.", "The values with spin–orbit coupling rest on a further run, with no atom moved. All the others leave it out.", "The hull is built from a list of measured and predicted phases of these elements, in the same method. Most of those were relaxed by a learned potential and then loosely by DFT, which in a few left the potential's cell as it was.", "In our tests the cohesive energies of 22 transition metals missed by 0.4 eV per atom on average, and a compound carries its elements' errors in proportion.", "The states at the Fermi level are averaged over about 0.1 eV.", "The formation energy is relative to bcc Nb and bcc W."], "structure": {"cell": {"a": 3.201, "b": 4.531, "c": 13.639}, "sites": [["Nb", "4a", 0, 0, 0], ["W", "8i", 0, 0, 0.3304]], "relaxed_in": "r²SCAN", "before_relaxation": {"source": "a calculated one, made by putting other elements into a structure from the Materials Project or the Crystallography Open Database and relaxing it with the learned potential PET-OMat", "space_group": "Fmmm", "cell": {"a": 3.222, "b": 4.566, "c": 13.702}, "sites": [["Nb", "4a", 0, 0, 0], ["W", "8i", 0, 0, 0.3303]]}}, "values": {"formation_energy_eV_per_atom": -0.048, "energy_above_hull_meV_per_atom": 12, "cohesive_energy_eV_per_atom": 7.5, "band_gap_eV": 0.0, "states_at_fermi_level_per_eV_per_atom": 0.43, "unenhanced_sommerfeld_coefficient_mJ_per_K2_per_mol_of_atoms": 1.02, "density_g_per_cm3": 15.47, "volume_Å3_per_atom": 16.48, "magnetic_order": "none", "formation_energy_with_spin_orbit_eV_per_atom": -0.041, "band_gap_with_spin_orbit_eV": 0.0, "states_at_fermi_level_with_spin_orbit_per_eV_per_atom": 0.43, "dimensions_of_bonding": 3, "is_polar": false, "nearest_neighbours_Å": {"W–W": 2.72, "Nb–Nb": 2.77}, "neighbours": {"Nb": "6 Nb (4 at 2.77 and 2 at 3.20 Å) and 8 W (4 at 2.81 and 4 at 3.24 Å)", "W": "10 W (6 at 2.72 to 2.77 and 4 at 3.15 to 3.20 Å) and 4 Nb (2 at 2.81 and 2 at 3.24 Å)"}, "lowest_mixture_of_other_formulas": [{"formula": "NbW3", "space_group": "Fm-3m", "share_of_atoms": 0.667, "formation_energy_eV_per_atom": -0.062, "structure_is_by_analogy": true}, {"formula": "NbW", "space_group": "Fd-3m", "share_of_atoms": 0.333, "formation_energy_eV_per_atom": -0.058, "structure_is_from": "OQMD"}], "energy_above_that_mixture_meV_per_atom": 12}, "notes_on_the_results": {"notes": ["Another structure of this formula, one from Alexandria in space group I4/mmm, lies 12 meV per atom below the crystal. That structure has a formation energy of −0.060 eV per atom and 16.5 Å³ per atom, and is listed with 3 atoms in its primitive cell. On its own mesh of k-points, that structure's gap is zero in r²SCAN.", "No lower state came from starting with parallel or opposed spins."]}, "run_times": {"relaxation_and_ground_state": ["The learned potential PET-MAD, first guess at the structure, which DFT may not use (3 atoms): 11 s on 4 vCPUs (Intel Xeon).", "r²SCAN single point, 10 runs: from 5 s (3 atoms, 189 k-points, spin-polarised) to 15 s (6 atoms, 392 k-points, spin-polarised, light settings) on 4 vCPUs (AMD EPYC), summing to 82 s.", "r²SCAN single point (6 atoms, 384 k-points, spin-polarised, light settings): 7 s on 16 vCPUs (AMD EPYC).", "r²SCAN relaxation (3 atoms, 768 k-points, 6 steps): 11 s on 4 vCPUs (AMD EPYC).", "r²SCAN relaxation (3 atoms, 4,608 k-points, 5 steps): 9 s on 16 vCPUs (AMD EPYC).", "r²SCAN single point with band energies (3 atoms, 945 k-points, bands at 711 k-points): 11 s on 4 vCPUs (AMD EPYC).", "r²SCAN single point with density of states (3 atoms, 3,087 k-points): 16 s on 4 vCPUs (AMD EPYC).", "r²SCAN+SOC single point with density of states (3 atoms, 3,087 k-points): 15 s on 16 vCPUs (AMD EPYC).", "Together these used 17 vCPU-minutes."]}}